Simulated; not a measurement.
{"material": "amorphous SiO₂/largely crystalline HfO₂ with an oxide layer of Ca", "family": "dipole layers between amorphous silica and largely crystalline hafnia", "design": {"dopant": "Ca", "codopant": null, "share": 50}, "added_cations_1e14_per_cm2": {"Ca": 7.26}, "method": "Learned potentials made this structure. NEP89 quenched the two films, and PET-MAD relaxed them, and then, with every mass set to 25 u, melted the middle of the stack at 5000 K, held it at 3200 K for 4.5 ps, cooled it to 1400 K in 9 ps and then to 100 K, and relaxed it. r²SCAN at 500 eV (PAW, Γ point, dipole correction) then relaxed it for up to 12 steps, towards 0.12 eV/Å. Atoms tagged 0 stayed where the potentials put them, and those tagged 2 moved as one body. The undoped stacks' and crystalline oxides' values were calculated beforehand in the DFT code, with the same PAW files. A threshold shift is the vacuum step of a blank, which is the same stack with a layer of HfO₂, less this stack's.", "check_against_measurements": "This method missed its check: for six elements, differences between mean shifts were 0.32 V off, where 0.25 was allowed and predicting no change gives 0.44. That supports a large change's direction, and not its size. The other quantities are unchecked. No measured shift was compared for Ca.", "limits": "There is no silicon channel, gate metal or fixed charge, and the layer was put at the interface by hand. The potentials have no explicit long-range electrostatics. PET-MAD's energies favour large dipoles more than r²SCAN's do, so it probably exaggerates differences between layers. The slab's free faces can set its gap. The melt's height is fixed by an assumed volume for each oxide, which the added thickness mostly repeats.", "note": "This is one small glass. Its step scatters from glass to glass by 0.6 to 1.2 V, depending on the layer, so only the mean of many is a prediction. A state's shares are as the DFT code divides it among the atoms, and another division would give other shares.", "zero_of_the_shifts": "The blank only adds HfO₂ to HfO₂, which should shift nothing, yet its vacuum step lies 0.26 ± 0.05 V from that of the stack with no layer, for an unknown cause. So the zero of these shifts is unsure by about that much, and those from the blank were mostly more negative than the measured ones.", "threshold_shift_of_all_cells_V": {"mean": -0.842, "standard_error": 0.079, "cells": 128, "mean_from_the_stack_with_no_layer": -0.578}, "r2SCAN": {"vacuum_step_hafnia_less_silica_eV": 0.932, "slab_gap_eV": 3.224, "highest_filled_state_shares": {"Si": 0.0, "O": 0.95, "Hf": 0.05, "Ca": 0.0}, "lowest_empty_state_shares": {"Si": 0.26, "O": 0.68, "Hf": 0.01, "Ca": 0.05}, "threshold_shift_V": -2.18, "largest_force_left_eV_per_angstrom": 0.107, "dopants": {"Ca": {"effective_coordination_number": 4.84, "oxygen_bond_angstrom": 2.316, "share_of_its_oxygens_on_Si": 0.35, "share_of_its_oxygens_on_Hf": 0.71}}, "Si_O_Si_bridges": 44, "oxygens_on_one_Si": 9, "O_O_bonds": 0}, "structure_from_the_learned_potentials": {"cell_angstrom": [10.5, 10.5, 29.0], "elements": "Si O O O O O O Si O Si O O Si O Si Si O O O O O O O Si O Si Si Si O Si O O Si O Si O O O Si Si O O O O O O Si Si O O O O O O Si Si O O O O O Si Si O O O O Si O Si O Si Hf O O Hf O O Hf Hf Hf O O Hf O O Hf O O O O O O Hf Hf O O Hf O O O O O O O O Hf O O Hf O O Hf Hf O O Hf O O O O O O Hf O Hf O O O Hf O O O Hf Hf Hf Hf O O O O O Hf Hf O O Ca Ca O Ca O Ca O Ca O Ca Ca O Ca O", "tags": "1110101010101110100110010101011000111110100101100001110011010011010000012111122211122211212122121112111211122212212212112221211112122121212122221111111111111111", "positions_angstrom": [[8.097, 3.288, 11.807], [2.595, 10.281, 11.842], [7.201, 5.004, 17.631], [4.388, 4.452, 6.356], [2.691, 7.843, 12.122], [7.135, 4.186, 6.289], [1.06, 1.578, 11.714], [8.097, 5.47, 6.665], [6.774, 2.447, 12.326], [2.338, 1.19, 6.1], [6.34, 1.37, 10.059], [5.652, 2.505, 7.734], [5.646, 7.369, 9.921], [7.064, 6.591, 10.098], [8.825, 4.461, 17.61], [0.326, 8.301, 8.726], [7.167, 9.519, 17.274], [5.387, 7.601, 8.334], [7.51, 8.94, 7.267], [7.25, 10.467, 12.066], [2.247, 5.403, 11.374], [2.685, 3.723, 8.068], [7.8, 0.941, 7.858], [0.187, 2.604, 10.841], [9.202, 10.196, 5.712], [6.163, 1.12, 11.617], [0.176, 9.542, 6.043], [3.451, 6.399, 11.796], [9.549, 5.746, 5.964], [2.874, 1.45, 11.75], [8.51, 3.924, 13.202], [5.148, 8.707, 6.072], [6.307, 1.23, 8.505], [0.181, 9.492, 7.657], [1.864, 8.97, 11.302], [0.074, 4.085, 11.392], [9.545, 8.271, 9.73], [4.359, 6.588, 10.473], [7.346, 5.184, 9.368], [5.132, 10.328, 6.328], [9.636, 5.828, 17.496], [1.743, 5.409, 6.128], [5.978, 4.854, 8.57], [0.933, 5.339, 13.657], [0.517, 6.892, 7.935], [3.126, 1.917, 10.143], [0.781, 5.339, 12.094], [0.481, 6.482, 6.361], [0.49, 7.967, 5.576], [2.345, 2.781, 5.643], [3.814, 0.568, 5.783], [5.898, 8.599, 10.981], [1.618, 8.63, 9.733], [9.128, 2.113, 11.187], [2.765, 4.144, 6.498], [6.256, 7.944, 7.003], [7.712, 4.163, 10.532], [8.367, 8.205, 12.144], [8.501, 5.274, 8.24], [3.046, 2.478, 12.994], [6.557, 0.323, 5.665], [7.849, 10.387, 6.596], [6.889, 8.883, 12.24], [0.306, 9.025, 11.926], [1.267, 0.123, 5.471], [0.718, 2.597, 9.34], [5.297, 0.058, 7.954], [2.272, 2.344, 8.814], [1.971, 1.234, 7.684], [5.749, 4.013, 7.18], [7.004, 6.656, 6.385], [9.695, 7.937, 11.305], [10.004, 2.18, 23.094], [2.03, 0.528, 19.868], [7.044, 3.882, 19.954], [5.611, 3.805, 16.812], [3.959, 2.606, 16.458], [3.606, 3.928, 23.52], [2.163, 7.427, 21.999], [4.754, 5.677, 23.087], [3.457, 7.195, 17.104], [9.783, 1.128, 17.322], [1.875, 7.521, 19.924], [10.002, 5.679, 23.102], [6.004, 5.678, 21.502], [6.046, 0.427, 23.468], [0.453, 2.1, 19.436], [9.599, 3.576, 18.777], [8.854, 7.43, 23.529], [6.205, 3.762, 14.875], [8.857, 0.436, 23.529], [8.979, 3.614, 16.192], [8.855, 3.928, 23.524], [4.752, 9.174, 23.092], [8.79, 10.282, 18.357], [0.753, 9.172, 21.517], [4.432, 0.042, 15.676], [2.739, 3.914, 17.82], [4.262, 5.335, 16.237], [0.797, 3.93, 23.467], [7.252, 7.333, 19.87], [4.808, 6.962, 18.674], [9.988, 0.403, 19.848], [3.281, 9.176, 21.705], [4.686, 3.92, 18.688], [2.212, 7.472, 15.54], [3.26, 0.617, 17.322], [8.533, 2.18, 21.705], [0.797, 0.429, 23.467], [7.419, 7.429, 21.995], [1.752, 1.998, 17.814], [3.605, 7.427, 23.519], [10.004, 9.178, 23.104], [6.21, 5.753, 19.41], [8.532, 9.181, 21.718], [3.278, 5.678, 21.703], [0.513, 1.959, 15.979], [0.76, 2.178, 21.511], [5.023, 7.989, 15.936], [7.271, 0.466, 19.748], [0.752, 5.682, 21.515], [3.284, 2.176, 21.71], [6.046, 3.934, 23.467], [6.101, 2.096, 19.35], [3.606, 0.425, 23.523], [1.161, 9.257, 19.396], [2.086, 5.788, 17.728], [4.671, 0.786, 18.712], [6.933, 0.905, 14.766], [7.42, 0.43, 22.001], [10.076, 8.787, 18.305], [8.531, 5.68, 21.714], [6.045, 7.424, 23.463], [6.192, 9.64, 15.597], [7.417, 3.93, 21.995], [7.974, 2.68, 14.763], [4.752, 2.177, 23.099], [9.743, 1.676, 14.412], [6.006, 2.184, 21.517], [1.831, 3.783, 19.681], [0.796, 7.43, 23.477], [6.006, 9.173, 21.51], [2.168, 3.927, 21.994], [2.169, 0.426, 21.996], [6.741, 2.304, 17.472], [4.681, 0.883, 12.107], [4.8, 1.86, 14.334], [2.876, 4.38, 14.311], [10.31, 6.515, 11.531], [9.689, 0.419, 12.685], [1.822, 0.552, 15.573], [5.684, 9.078, 19.255], [6.37, 8.542, 13.718], [0.567, 5.966, 15.84], [4.222, 5.91, 13.092], [5.71, 6.289, 14.641], [0.443, 5.835, 19.335], [2.774, 9.194, 17.826], [2.826, 9.233, 14.521], [1.465, 3.768, 16.018]]}, "structure_after_r2SCAN": {"cell_angstrom": [10.5, 10.5, 29.0], "elements": "Si O O O O O O Si O Si O O Si O Si Si O O O O O O O Si O Si Si Si O Si O O Si O Si O O O Si Si O O O O O O Si Si O O O O O O Si Si O O O O O Si Si O O O O Si O Si O Si Hf O O Hf O O Hf Hf Hf O O Hf O O Hf O O O O O O Hf Hf O O Hf O O O O O O O O Hf O O Hf O O Hf Hf O O Hf O O O O O O Hf O Hf O O O Hf O O O Hf Hf Hf Hf O O O O O Hf Hf O O Ca Ca O Ca O Ca O Ca O Ca Ca O Ca O", "tags": "1110101010101110100110010101011000111110100101100001110011010011010000012111122211122211212122121112111211122212212212112221211112122121212122221111111111111111", "positions_angstrom": [[8.102, 3.273, 11.794], [2.581, 10.218, 11.823], [6.854, 4.935, 17.517], [4.388, 4.452, 6.356], [2.695, 7.774, 12.067], [7.135, 4.186, 6.289], [0.975, 1.425, 11.593], [8.097, 5.47, 6.665], [6.77, 2.427, 12.324], [2.338, 1.19, 6.1], [6.306, 1.369, 10.059], [5.652, 2.505, 7.734], [5.6, 7.315, 9.921], [7.039, 6.566, 10.111], [8.466, 4.374, 17.484], [0.326, 8.301, 8.726], [6.777, 9.415, 17.192], [5.387, 7.601, 8.334], [7.51, 8.94, 7.267], [7.108, 10.446, 12.074], [2.064, 5.437, 11.169], [2.685, 3.723, 8.068], [7.8, 0.941, 7.858], [0.121, 2.515, 10.789], [9.202, 10.196, 5.712], [6.082, 1.136, 11.623], [0.176, 9.542, 6.043], [3.339, 6.292, 11.698], [9.549, 5.746, 5.964], [2.8, 1.393, 11.712], [8.407, 3.948, 13.194], [5.148, 8.707, 6.072], [6.307, 1.23, 8.505], [0.181, 9.492, 7.657], [1.852, 8.908, 11.292], [-0.02, 3.971, 11.409], [9.525, 8.297, 9.699], [4.322, 6.49, 10.419], [7.348, 5.168, 9.374], [5.132, 10.328, 6.328], [9.287, 5.732, 17.353], [1.743, 5.409, 6.128], [5.978, 4.854, 8.57], [0.847, 5.376, 13.532], [0.517, 6.892, 7.935], [3.103, 1.89, 10.121], [0.649, 5.312, 11.982], [0.481, 6.482, 6.361], [0.49, 7.967, 5.576], [2.345, 2.781, 5.643], [3.814, 0.568, 5.783], [5.817, 8.552, 10.968], [1.616, 8.617, 9.709], [9.059, 2.043, 11.136], [2.765, 4.144, 6.498], [6.256, 7.944, 7.003], [7.703, 4.108, 10.492], [8.325, 8.292, 12.098], [8.501, 5.274, 8.24], [2.828, 2.443, 12.937], [6.557, 0.323, 5.665], [7.849, 10.387, 6.596], [6.794, 8.857, 12.234], [0.299, 8.893, 11.92], [1.267, 0.123, 5.471], [0.705, 2.613, 9.304], [5.297, 0.058, 7.954], [2.272, 2.344, 8.814], [1.971, 1.234, 7.684], [5.749, 4.013, 7.18], [7.004, 6.656, 6.385], [9.627, 7.896, 11.265], [9.624, 2.1, 22.988], [1.659, 0.448, 19.716], [6.679, 3.808, 19.839], [5.268, 3.737, 16.731], [3.59, 2.558, 16.387], [3.227, 3.848, 23.414], [1.784, 7.347, 21.893], [4.375, 5.597, 22.98], [3.085, 7.107, 17.02], [9.381, 1.004, 17.15], [1.494, 7.44, 19.796], [9.623, 5.599, 22.996], [5.624, 5.598, 21.396], [5.666, 0.346, 23.362], [0.086, 2.023, 19.358], [9.239, 3.489, 18.65], [8.475, 7.35, 23.423], [5.871, 3.668, 14.782], [8.478, 0.356, 23.422], [8.619, 3.513, 16.077], [8.476, 3.848, 23.418], [4.373, 9.094, 22.986], [8.42, 10.199, 18.246], [0.374, 9.092, 21.411], [4.099, -0.012, 15.686], [2.37, 3.824, 17.745], [3.961, 5.294, 16.124], [0.418, 3.85, 23.361], [6.888, 7.251, 19.759], [4.461, 6.904, 18.548], [9.611, 0.326, 19.726], [2.902, 9.096, 21.599], [4.321, 3.878, 18.582], [1.821, 7.374, 15.482], [2.875, 0.545, 17.3], [8.154, 2.1, 21.599], [0.418, 0.349, 23.361], [7.04, 7.349, 21.889], [1.349, 1.935, 17.704], [3.226, 7.347, 23.413], [9.625, 9.098, 22.998], [5.845, 5.68, 19.315], [8.153, 9.101, 21.612], [2.898, 5.597, 21.597], [0.152, 1.882, 15.872], [0.381, 2.098, 21.405], [4.581, 7.951, 15.719], [6.9, 0.39, 19.64], [0.372, 5.602, 21.409], [2.905, 2.096, 21.604], [5.667, 3.854, 23.361], [5.747, 2.021, 19.269], [3.227, 0.345, 23.417], [0.766, 9.169, 19.297], [1.737, 5.689, 17.628], [4.294, 0.734, 18.643], [6.553, 0.827, 14.685], [7.041, 0.35, 21.894], [9.704, 8.703, 18.177], [8.152, 5.6, 21.608], [5.666, 7.344, 23.357], [5.843, 9.561, 15.52], [7.038, 3.85, 21.889], [7.634, 2.59, 14.629], [4.373, 2.097, 22.993], [9.392, 1.565, 14.284], [5.627, 2.104, 21.41], [1.461, 3.7, 19.588], [0.417, 7.349, 23.371], [5.627, 9.093, 21.404], [1.789, 3.847, 21.888], [1.79, 0.346, 21.89], [6.376, 2.23, 17.385], [4.58, 0.965, 12.066], [4.451, 1.763, 14.363], [2.655, 4.304, 14.306], [10.07, 6.4, 11.417], [9.585, 0.3, 12.605], [1.471, 0.496, 15.454], [5.314, 9.005, 19.177], [6.274, 8.444, 13.686], [0.232, 5.851, 15.71], [4.046, 5.703, 12.981], [5.442, 6.213, 14.59], [0.068, 5.755, 19.228], [2.422, 9.108, 17.702], [2.536, 9.126, 14.578], [1.116, 3.689, 15.901]]}, "run_times": ["melt and quench of 2 cells with the learned potential PET-MAD, 64 runs (160 atoms): 2,224 to 5,007 s each on 4 vCPUs (AMD EPYC, Intel Xeon).", "r²SCAN relaxation, 128 runs (160 atoms): 94 to 841 s each on 16 vCPUs (AMD EPYC, Intel Xeon).", "HSE06 single point, 4 runs (160 atoms): 440 to 697 s each on 16 vCPUs (AMD EPYC, Intel Xeon)."]}